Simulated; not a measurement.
{"material": "amorphous Hf₉₂Ta₈ oxide", "family": "amorphous high-κ oxides", "design": {"base": "Hf", "second": "Ta", "second_percent": 8, "third": null, "third_percent": 0, "fourth": null, "fourth_percent": 0, "nitrogen": 0}, "nominal_atomic_percent": {"Hf": 30.26, "O": 67.11, "Ta": 2.63}, "method": "One cell of this glass, which learned potentials quenched from the melt and DFT then relaxed. One cell's values scatter about the glass's. Springs kept the hot anions from pairing. So fast a quench leaves more disorder than a real glass has, and the composition may really crystallise or unmix. VASP then calculated the cells in r²SCAN+rVV10 at one k-point, without spin. A cell counts as relaxed if no force is over 0.15 eV/Å. A learned potential proposes how the ions follow a strain or a field, and directions in which it slides are pinned. That can leave one cell's modulus a fifth too high. The moduli are Voigt's averages, an upper bound. Neighbours are counted within 1.32 times the cation's usual distance to its three nearest anions, and their means are over the cations. The mean bond length averages each kind of bond's median. The formation energy is from the elements' crystals and molecules, whose runs had their own cutoff and k-meshes, with no correction. The electrons' responses are plain r²SCAN's. The spectrum is of independent electrons on a finer mesh, with the empty bands raised by HSE06's shift. Tauc's line is fitted where α is 30,000 to 200,000 per cm, and no gap is given where it ends well below the cells' lowest transitions. The index is at 633 nm, from ε∞ in a finite field, with that spectrum's dispersion.", "check_against_measurements": {"summary": "Against measurements on dense films and bulk glasses of oxides and oxynitrides, this method's mean error, and its root-mean-square error in a change, were: density 1% low and 5% (45 cases); Young's modulus 18% low and 21% (29 cases); index 1% high and 3% (34 cases); dielectric constant κ 3% low and 37% (76 cases); Tauc gap 13% low and 23% (31 cases, and 1 with no value). Over amorphous materials of all sorts, they were 1% high and 2% for 50 bond lengths, and 1% high and 13% for 53 coordination numbers. No formation energy or thermal conductivity was compared.", "properties": {"density": {"bar": "met", "least_change_taken_as_resolved": "12%"}, "Young's modulus": {"bar": "missed, with an error in a change of 21% (23% among films), against a bar of 11% and 64% for predicting no change", "least_change_taken_as_resolved": "26%"}, "refractive index": {"bar": "missed, with an error in a change of 4.1% among films, against a bar of 3.5% and 19% for predicting no change", "least_change_taken_as_resolved": "7%"}, "dielectric constant κ": {"bar": "missed, with an error in a change of 37% (45% among films), against a bar of 15% and 90% for predicting no change", "least_change_taken_as_resolved": "57%"}, "Tauc gap": {"bar": "missed, with an error in a change of 23%, against a bar of 9% and 39% for predicting no change", "least_change_taken_as_resolved": "26%"}, "mean bond length": {"bar": "missed, with an error in a change of 2.7% among films, against a bar of 2% and 22% for predicting no change", "least_change_taken_as_resolved": "4%"}, "mean coordination number": {"bar": "missed, with an error in a change of 13% (15% among films), against a bar of 10% and 69% for predicting no change", "least_change_taken_as_resolved": "17%"}}}, "atoms_in_the_cell": {"Hf": 31, "O": 67, "Ta": 2}, "density_g_per_cm3": 9.465, "youngs_modulus_gpa": 128.467, "mean_coordination": 6.394, "mean_bond_length_angstrom": 2.097, "formation_energy_ev_per_atom": -3.678, "static_dielectric_constant": 20.986, "refractive_index": 2.105, "tauc_gap_ev": 5.315, "bulk_modulus_gpa": 122.987, "shear_modulus_gpa": 48.445, "electronic_dielectric_constant": 4.298, "hse06_gap_between_levels_at_gamma_ev": 5.324, "failures": [], "structure_from_the_learned_potential": {"cubic_cell_side_angstrom": 10.726, "positions_angstrom": {"Hf": [[1.256, 10.341, 3.506], [5.791, 6.497, 7.498], [8.464, 8.761, 2.656], [0.039, 4.699, 2.248], [9.888, 1.316, 1.355], [2.459, 7.523, 2.056], [10.025, 1.234, 8.918], [2.114, 10.124, 0.119], [6.917, 3.053, 8.65], [5.233, 10.536, 8.448], [9.884, 3.708, 5.898], [7.373, 4.156, 1.679], [3.111, 7.912, 8.608], [7.514, 5.953, 4.41], [4.353, 2.403, 6.206], [9.754, 4.212, 9.883], [3.692, 2.554, 1.038], [8.989, 7.115, 7.344], [4.352, 0.392, 3.228], [0.325, 7.167, 9.818], [0.245, 7.289, 4.673], [1.054, 9.889, 7.191], [6.902, 0.309, 0.481], [2.325, 2.477, 8.762], [6.27, 9.291, 5.648], [9.282, 10.304, 5.593], [2.149, 5.06, 6.803], [7.328, 2.059, 4.629], [2.015, 2.676, 3.754], [7.672, 8.007, 10.349], [3.609, 7.655, 5.256]], "O": [[10.103, 9.396, 3.8], [6.764, 7.85, 3.446], [6.429, 6.47, 0.56], [6.81, 9.764, 9.648], [8.04, 3.961, 4.906], [9.668, 10.568, 7.597], [0.093, 5.53, 0.33], [3.784, 1.158, 7.638], [8.54, 1.345, 10.346], [5.254, 0.93, 1.421], [6.73, 8.998, 1.293], [10.114, 5.77, 5.962], [0.565, 0.031, 5.455], [5.76, 4.703, 8.753], [0.858, 6.45, 2.81], [5.699, 7.157, 5.513], [2.707, 0.403, 1.96], [6.005, 1.496, 9.505], [10.581, 8.344, 6.419], [2.692, 8.85, 6.787], [3.772, 6.412, 6.988], [4.014, 6.908, 3.432], [5.206, 8.632, 7.505], [1.2, 0.934, 8.132], [1.809, 3.524, 1.911], [0.474, 2.87, 9.625], [1.623, 6.412, 8.402], [8.516, 10.69, 1.792], [1.217, 9.19, 1.728], [7.787, 4.097, 10.317], [0.337, 1.358, 2.959], [9.426, 8.187, 9.178], [0.261, 0.399, 10.679], [1.992, 8.498, 4.081], [9.101, 1.683, 5.545], [8.808, 5.167, 2.663], [8.078, 8.689, 6.295], [1.95, 6.326, 5.291], [7.492, 2.422, 2.659], [6.221, 2.935, 6.711], [2.968, 3.63, 5.251], [5.386, 1.504, 4.64], [0.81, 3.563, 7.078], [2.72, 0.848, 4.464], [3.467, 3.715, 7.645], [5.439, 3.736, 0.782], [6.235, 5.358, 2.943], [9.663, 3.301, 1.152], [9.128, 7.856, 1.046], [2.168, 7.651, 0.018], [7.57, 10.506, 4.407], [3.904, 2.538, 2.971], [2.888, 1.354, 10.333], [4.582, 9.492, 4.514], [3.245, 3.994, 10.222], [3.947, 6.144, 1.182], [3.722, 9.649, 9.581], [9.033, 7.23, 4.065], [9.845, 5.759, 8.679], [7.538, 5.88, 6.519], [4.604, 6.812, 9.363], [6.281, 0.167, 6.814], [8.949, 2.96, 8.124], [4.173, 8.747, 1.764], [0.258, 3.79, 4.19], [1.228, 9.043, 9.069], [7.303, 7.082, 8.644]], "Ta": [[4.696, 5.21, 10.43], [5.46, 7.343, 2.091]]}}, "structure_relaxed_by_dft": {"cubic_cell_side_angstrom": 10.692, "positions_angstrom": {"Hf": [[1.255, 10.316, 3.487], [5.783, 6.438, 7.466], [8.443, 8.721, 2.65], [0.022, 4.693, 2.258], [9.808, 1.334, 1.37], [2.458, 7.491, 2.041], [9.999, 1.218, 8.91], [2.1, 10.111, 0.101], [6.907, 3.026, 8.622], [5.22, 10.5, 8.387], [9.832, 3.693, 5.919], [7.351, 4.124, 1.668], [3.1, 7.867, 8.593], [7.477, 5.924, 4.385], [4.323, 2.425, 6.167], [9.726, 4.204, 9.857], [3.664, 2.549, 1.042], [8.979, 7.094, 7.31], [4.334, 0.4, 3.229], [0.31, 7.157, 9.812], [0.26, 7.283, 4.65], [1.061, 9.859, 7.179], [6.859, 0.308, 0.477], [2.312, 2.486, 8.725], [6.267, 9.241, 5.62], [9.264, 10.268, 5.582], [2.112, 5.064, 6.773], [7.308, 2.035, 4.636], [1.994, 2.681, 3.744], [7.649, 7.979, 10.3], [3.608, 7.633, 5.244]], "O": [[10.085, 9.35, 3.782], [6.745, 7.818, 3.446], [6.413, 6.429, 0.544], [6.768, 9.723, 9.61], [8.019, 3.934, 4.886], [9.642, 10.533, 7.576], [0.09, 5.513, 0.345], [3.774, 1.165, 7.595], [8.484, 1.376, 10.31], [5.225, 0.919, 1.425], [6.7, 8.945, 1.292], [10.153, 5.75, 5.979], [0.58, 0.033, 5.44], [5.739, 4.668, 8.717], [0.84, 6.443, 2.802], [5.693, 7.095, 5.488], [2.676, 0.426, 1.971], [5.966, 1.483, 9.476], [10.553, 8.33, 6.399], [2.687, 8.813, 6.772], [3.757, 6.382, 6.969], [4.005, 6.89, 3.413], [5.201, 8.602, 7.434], [1.206, 0.911, 8.148], [1.774, 3.519, 1.898], [0.471, 2.859, 9.615], [1.601, 6.396, 8.371], [8.476, 10.626, 1.765], [1.223, 9.159, 1.703], [7.752, 4.09, 10.27], [0.304, 1.356, 2.955], [9.389, 8.184, 9.143], [0.233, 0.406, 10.673], [2.003, 8.484, 4.058], [9.085, 1.673, 5.545], [8.754, 5.16, 2.678], [8.066, 8.654, 6.272], [1.965, 6.32, 5.25], [7.497, 2.378, 2.642], [6.202, 2.931, 6.683], [2.949, 3.657, 5.221], [5.368, 1.506, 4.62], [0.822, 3.512, 7.077], [2.709, 0.863, 4.467], [3.45, 3.726, 7.613], [5.426, 3.707, 0.787], [6.198, 5.329, 2.919], [9.593, 3.32, 1.156], [9.104, 7.802, 1.04], [2.18, 7.604, 0.001], [7.558, 10.461, 4.374], [3.882, 2.545, 2.973], [2.875, 1.347, 10.302], [4.573, 9.462, 4.501], [3.235, 3.981, 10.185], [3.937, 6.127, 1.172], [3.705, 9.622, 9.525], [9.005, 7.201, 4.083], [9.815, 5.759, 8.667], [7.551, 5.829, 6.497], [4.618, 6.793, 9.324], [6.315, 0.179, 6.777], [8.926, 2.961, 8.08], [4.148, 8.735, 1.74], [0.239, 3.787, 4.192], [1.21, 9.016, 9.06], [7.277, 7.066, 8.596]], "Ta": [[4.704, 5.186, 10.39], [5.442, 7.326, 2.073]]}}, "run_times": ["melt and quench on the learned potential PET-MAD-S 1.6 (with VASP's single points, to correct its pressure), 6 runs (100 to 101 atoms): 3,128 to 9,384 s each on 4 vCPUs (AMD EPYC, Intel Xeon).", "r²SCAN+rVV10 relaxation in VASP, 6 runs (100 to 101 atoms): 362 to 1,089 s each on 16 vCPUs (AMD EPYC).", "r²SCAN response to a field in VASP, 4 runs (100 to 101 atoms): 879 to 1,934 s each on 16 vCPUs (AMD EPYC, Intel Xeon).", "r²SCAN+rVV10 force constants in VASP, 4 runs (100 to 101 atoms): 587 to 951 s each on 16 vCPUs (AMD EPYC, Intel Xeon).", "r²SCAN+rVV10 elastic constants in VASP, 6 runs (100 to 101 atoms): 887 to 1,395 s each on 16 vCPUs (AMD EPYC, Intel Xeon).", "HSE06 levels in VASP, 4 runs (100 to 101 atoms): 216 to 419 s each on 16 vCPUs (AMD EPYC, Intel Xeon).", "r²SCAN optical spectrum in VASP, 4 runs (100 to 101 atoms): 643 to 1,176 s each on 16 vCPUs (AMD EPYC, Intel Xeon)."]}